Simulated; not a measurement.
{"formula": "LiAsF6", "space_group": "R-3", "property": "point defect", "of": {"defect": "Ge on As's site"}, "method": {"name": "r²SCAN supercell at one k-point, searched from several starting structures in PBEsol, corrected for its size, and set against HSE06's band edges", "program": "VASP 6.6.1, with our DFT code for the band edges and the permittivity, and pydefect 0.10.1 for the correction", "known_error": "Twenty-four acceptors' levels were 0.26 eV from measured ones on average, and mostly too deep, and localised holes were up to 0.8 eV too deep; formation energies were 0.5 eV off for Schottky and Frenkel pairs, nearly all in halides, and a like calculation of neutral oxygen vacancies was 0.8 eV off."}, "notes": ["Charges from +3 to −1 were calculated, in a supercell of 64 atoms whose images lie 9.9 Å apart. There, at one mean-value k-point, away from Γ, VASP relaxed 18 defect structures with PBEsol, and then, with r²SCAN, the best at each charge that the defect held. A relaxation stops, often at its first step in the second functional, once it is predicted to gain under 4 meV more in the first or 8 meV in the second, and that gain is counted. One that runs out of steps may have up to 50 meV left. The size correction (after Kumagai and Oba) uses a static permittivity of 4.9 to 5.4 by axis.", "No charge more negative than −1 was calculated, so any level at which this Ge takes electrons into its own s shell is missing. Only the nearest neighbours are listed, so longer bonds may be left out. HSE06 often makes so wide a gap too narrow, by a few tenths of an eV or, in the widest, by over 2 eV, so levels may lie further from one edge or both than is given, and one just inside the true gap may be missed. The edges' error also passes into the formation energies of charged states, and of those with a shallow or localised carrier.", "The remaining notes are on the crystal's structure and ground state.", "The gap of a halide in r²SCAN is typically 25 to 35% too narrow, by our tests."], "caution": "Some of these results are doubtful; see the notes after them.", "values": {"host_band_gap_eV": 8.38, "stable_charges": [0, -1], "further_charges_may_be_stable": true, "transition_levels": [{"charges": "0/-1", "above_valence_band_eV": 3.94, "below_conduction_band_eV": 4.43, "kind": "hole localised at the defect"}], "formation_energy_with_fermi_level_at_valence_band_top_eV": {"0": 0.29, "-1": 4.23}, "formation_energy_with_fermi_level_in_mid_gap_eV": 0.05, "growth_for_these_energies": {"favours_the_defect": "most", "chemical_potentials_from_elements_at_0_K_eV": {"Ge": -8.28, "As": -8.17}, "in_equilibrium_with": ["F₂ gas at 1000 K and 1 bar", "solid LiGeF₅ from Alexandria"]}, "unpaired_electrons": {"0": 1, "-1": 0}, "capture_of_a_carrier": {"charge_before": 0, "captures": "electron", "zero_phonon_line_eV": 4.43, "relaxation_energy_eV": 2.28, "mean_phonon_energy_meV": 42, "huang_rhys_factor": 54.3, "classical_barrier_to_nonradiative_capture_eV": 0.51, "emission_peak_if_radiative_eV": 2.15, "emission_width_at_300_K_eV": 0.89}}, "structure": {"cell": {"a": 4.943, "c": 13.069}, "sites": [["Li", "3a", 0, 0, 0], ["As", "3b", 0, 0, 0.5], ["F", "18f", 0.0289, 0.4009, 0.2435]], "relaxed_in": "r²SCAN", "starting_structure": "a calculated one from the Materials Project"}, "ground_state": {"method": "r²SCAN", "program": "our DFT code", "energy_above_hull_meV_per_atom": 0, "magnetic_order": "none"}, "repeats": [{"of": "the study of a defect", "report": ["With r²SCAN, our DFT code recomputed the charge states that are stable or nearly so, on VASP's structures, with its own PAW files and elemental energies. The conditions of growth, the permittivity and HSE06's shift of the band edges weren't recomputed. Our DFT code's orbitals weren't examined, so VASP's runs decide which states count, and which of them move with a band edge. VASP's values are in brackets. Counting from the valence-band top, it has (0/−1) at 3.95 eV (3.94 eV). The defect's formation energy in mid-gap is 0.03 eV (0.05 eV), and its emission peaks at 2.19 eV (2.15 eV). The band is 0.88 eV wide (0.89 eV) at 300 K, but that keeps the phonons' energy from VASP's forces. The light is that of the transition that was picked from VASP's levels, and its relaxation is 2.24 eV (2.28 eV).", "VASP finds no donor level, and the states that our DFT code repeated give none."], "run_times": {"this_calculation": ["Our DFT code, r²SCAN single point, 3 runs (64 atoms, 1 k-point): from 15 s (charged cell) to 26 s on 4 vCPUs (Intel Xeon), summing to 65 s.", "pydefect, finite-size charge corrections, 2 runs: 2 to 3 s each on 4 vCPUs (AMD EPYC).", "Our DFT code, r²SCAN single point with band energies, 2 runs (8 atoms, 6×6×6 k-mesh): 11 s (bands at 18 k-points) and 11 s (bands at 26 k-points) on 4 vCPUs (Intel Xeon).", "Together these used 6.1 vCPU-minutes."]}}], "notes_on_the_results": {"notes": ["Aligned by the mean electrostatic potential, HSE06's valence-band top lies 1.18 eV below r²SCAN's, and its conduction-band bottom 0.56 eV above r²SCAN's, whose gap is 6.64 eV with the supercell's settings. Unless it is said below, a deep level stays put while those edges move, so its depth changes by that edge's shift.", "At the level (0/−1) the hole is localised on a single F (one with 1 Ge and 1 Li neighbours). Its energy is taken from the orbital that it empties, in the distorted cell with that orbital filled, since r²SCAN would spread it out, and moves with the valence-band top from r²SCAN to HSE06. It isn't known whether the defect can turn positive, since no starting structure put a second hole into the first one's distortion.", "At a charge of −1, it has 6 F at 1.81 Å, where As had 6 F at 1.74 Å. At a charge of 0 the defect has the localised hole. 94% of its orbital is on one F. The F's bond to Ge, of 1.80 Å, lengthens by 0.42 Å, and its bond to Li, of 1.84 Å, lengthens by 0.28 Å. The F moves 0.22 Å relative to those neighbours.", "At a charge of 0 the defect can capture an electron from the conduction-band bottom, which frees 4.43 eV. The atoms then move, by 3.4 amu^½ Å in mass-weighted distance, and give 2.28 eV to phonons, so the emission peaks at 2.15 eV. Of that relaxation, 0.63 eV is the correction for the cell's size, mostly for the ions' polarisation beyond it. The motion and its forces are only those within the cell. By the forces that set off that motion, the phonons' mean energy is 42 meV, and so the Huang–Rhys factor is 54. That makes the band 0.73 eV wide at half its height in the cold, and 0.89 eV at 300 K. The two states' parabolas cross 0.51 eV up, which is the classical barrier to capture without light. Any error in HSE06's gap passes into these energies. Stiff modes rule the phonons' mean energy, so the Huang–Rhys factor is a lower bound. The electron is taken from its band's edge, though by this method it first traps itself in this crystal, by 1.91 eV, which would lower the zero-phonon line by as much. In our tests in GaN, this method's emission peaks were 0.15 to 0.9 eV too low.", "By this method a hole also traps itself in the perfect crystal, by 1.85 eV, so no more than the rest of its depth binds it to the defect.", "F₂ is taken as no richer than at 1000 K and 1 bar, and all else is at 0 K. With the Fermi level less than 4.14 eV below the conduction-band bottom its energy is below zero, so it would form until it had pushed the Fermi level back."]}, "run_times": {"this_property": ["Our DFT code, r²SCAN single point (8 atoms, 100 k-points): 5 s on 4 vCPUs (Intel Xeon).", "Our DFT code, HSE06 single point with band energies (8 atoms, 4×4×4 k-mesh, bands at 2 k-points): 12 s on 16 vCPUs (Intel Xeon).", "Our DFT code, r²SCAN single point with band energies (8 atoms, 6×6×6 k-mesh, bands at 4 k-points): 7 s on 4 vCPUs (Intel Xeon).", "Our DFT code, r²SCAN DFPT Γ-point phonons, permittivity and Born charges with their ground state (8 atoms, 100 k-points, further k-points of its own for the field's response): 9 s on 16 vCPUs (AMD EPYC).", "pydefect, finite-size charge corrections, 27 runs: 2 to 3 s each on 4 vCPUs (AMD EPYC), summing to 63 s.", "Its runs, timed or not, include those on the perfect crystal, and any on an element, but not those behind its hull of competing phases."]}}